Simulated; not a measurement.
{"property": "core-level binding energies and their shifts (XPS)", "surface": "α-quartz SiO₂(0001) with 9.7 geminal silanols per nm²", "species": "GaCl3 (gallium trichloride), adsorbed whole. Its Ga is bonded to 1 O of the surface. It accepts 1 hydrogen bond.", "structure_from": "r²SCAN+rVV10 in our DFT code relaxed it, after a search with a learned potential. It's the lowest structure found in which the adsorbate stays whole, and its reactions, which may lead lower, weren't searched for. In that functional it lies at -1.26 eV from the clean slab and the free adsorbate.", "series": ["Core levels after adsorption of compounds of Ga on α-quartz SiO₂(0001) with 9.7 geminal silanols per nm², changing the ligands", "Core levels after adsorption of the compounds MCl3 on α-quartz SiO₂(0001) with 9.7 geminal silanols per nm², changing the central atom M", "Core levels after adsorption of GaCl3 on hydroxylated SiO₂, changing its form and face"], "slab": "The slab was cut from the bulk crystal, with five planes of Si. Its lowest layers are held at the bulk's places, and their cut bonds are capped with OH. Its top was annealed with the learned potential PET-MAD-S 1.6, and r²SCAN+rVV10 then chose among several forms. Here its cell has 35 Si, 84 O, 28 H, Ga and 3 Cl in all, on 1.44 nm², which makes 0.70 of the added species per nm².", "definition": "A binding energy is the energy that takes one electron out of that atom's core shell, with the other electrons relaxed and the nuclei held, as in the main line of an X-ray photoelectron spectrum (XPS). It counts from the clean face's vacuum level, with the substrate's own lines held where they are on the clean face, as spectra are aligned in practice. A measured spectrum counts from the sample's Fermi level, and so lies several eV lower, so it's the distances between the lines here, the substrate's included, that compare with one. A shift is this line less the other, so that a positive one is a higher binding energy. Its initial-state part is the change in the depth of the shell's Kohn–Sham level without a hole, and its final-state part is the rest, which is negative where the hole is better screened. Satellites, multiplets and vibrations are left out.", "method": "Plane-wave PAW DFT in VASP 6.6.1, in r²SCAN, HSE06 and PBEsol, all on that one structure, with a cutoff of 450 eV, real-space projectors, Gaussian smearing of 0.05 eV, the Γ point, and the Coulomb kernel cut off across the vacuum. The PAW files are Si_GW, O, H, Ga_d and Cl_GW. Each energy is the difference of two self-consistent total energies, with and without the hole (ΔSCF). The hole is spherical and has no spin, and the rest of the core is frozen. The runs have no spin. The electron leaves the slab. Our own classical correction turns the thin slab, with a hole in every cell, into a thick solid with one hole. It treats the hole as a charge in a layered dielectric (after Komsa and Pasquarello, Phys. Rev. Lett. 110, 095505, 2013), whose permittivity is the slab's own answer to a field in r²SCAN. With a hole the bands' fillings are held, with few or no empty bands, so VASP's warnings of too few bands and of their order are expected. The energy is minimised until a step gains under 3 meV, or for at most 16 steps (twice, if those still gain over 30), in PBEsol from the ground state's orbitals, and then in each other functional from the last one's. That aims at the state which grows out of the ground state, though where the hole pulls an empty level down, electrons can drift into it. Charges are Bader's, from critic2, and count the hole's own. They're only a rough guide to a shift, since a hole makes its atom's basin swell, and the border between two atoms of one element moves easily. So a species' gain of Bader electrons overstates what the hole draws from the slab, most of all where its atom is bonded to the surface. A bond here is a distance within about 0.4 Å of the sum of two covalent radii.", "scale": "The calculation gives only differences, so each functional is made to match one measured line of each element, which no shift depends on: Ga 2p3/2 at 1116.4 eV from the Fermi level in gallium (as given by the X-Ray Data Booklet), with HSE06 made to match r²SCAN on GaMe3 gas instead; Cl 2p3/2 at 207.39 eV in HCl gas (as given by Beach, 1985); O 1s at 539.9 eV in H2O gas (as given by Ozaki et al., 2016); Si 2p3/2 at 107.1 eV in SiH4 gas (our estimate from the 107.3 eV that Ozaki et al., 2016 give for Si 2p, which we take for the doublet's centre). ", "known_errors": "Our lab check was on OH, water and small molecules on oxides, half of them on TiO₂. r²SCAN missed 14 measured shifts between two lines of one element in one sample by 0.30 eV on average, or 11% of their mean size (HSE06 by 0.31 eV and PBEsol by 0.29 eV), and by 1.1 at most, and had the right sign in 14 of the 14 of 0.2 eV or more. It missed 4 distances between lines of unlike elements by 0.34 eV on average, or 0.16% (HSE06 by 0.26 eV and PBEsol by 0.53 eV), and by 0.5 at most. That met our own marks. It had no case like this one, with such a species on this sort of substrate, so these values' errors may be larger. The scale of Ga is set in a metallic crystal, and carries over to other materials less well. On such scales r²SCAN's binding energies of gases were off from measurements by -0.1 to +0.1 eV for Sn, -1.2 to -0.3 eV for Ti, -1.1 to -0.3 eV for Cr, +0.3 to +0.4 eV for Fe and +0.2 to +0.9 eV for Co (at most 0.3%), and no other element was tested. A distance between such a line and another element's has that error too, and shifts between like compounds should be surer. On the molecules by which we chose the PAW files, r²SCAN's shifts differed on average from those of all-electron PySCF, whose whole core relaxes, by 0.04 eV for Ga (2%; 4 molecules; 0.29 eV in the final-state part alone), 0.09 eV for Cl (3%; 7 molecules; 0.03 eV in the final-state part alone), 0.03 eV for O (2%; 8 molecules; 0.05 eV in the final-state part alone) and 0.18 eV for Si (7%; 6 molecules; 0.11 eV in the final-state part alone). In tests on a few insulators and semiconductors, a line moved by 0.03 eV on average and 0.16 at most with the holes twice as far apart, at the same coverage (21 holes, in PBEsol); by 0.03 eV on average and 0.10 at most with a thicker slab (9 holes, in PBEsol); by 0.01 eV on average and 0.08 at most with a finer k-mesh (15 holes, in PBEsol); by 0.03 eV on average and 0.13 at most with a cutoff of 600 eV and exact projectors (9 holes, in r²SCAN). Between our thin slabs of one compound, the distance of the substrate's own lines from each other varies by up to about 0.4 eV (0.7 in SrTiO₃). No shift of a surface species from a free molecule was checked against measurements, and such a one also has the error of the face's vacuum level. The lines are for this coverage, and include the field of the species in the other cells. In three PBEsol tests outside metals, a quarter of the coverage moved a line by 0.14 to 0.37 eV, or 14 to 27% of the species' change to the vacuum level. A line also depends on its structure: bonds 0.02 Å shorter moved one molecule's Hf 4f by 0.22 eV.", "substrate": {"about": "Its own lines are of a hole on one atom near the clean slab's middle, which is only 5 Å under its outermost atoms, moved by their initial-state shifts to the mean of that element's atoms there.", "binding_energy_eV": {"Si 2p3/2": {"r²SCAN": 108.69, "HSE06": 108.74, "PBEsol": 108.44}, "O 1s": {"r²SCAN": 538.0, "HSE06": 537.98, "PBEsol": 537.98}}, "electronic_permittivity_in_the_slab's_middle_in_r²SCAN": 2.4, "change_of_the_vacuum_level_from_the_clean_face's_in_r²SCAN_eV": 0.54}, "lines": [{"line": "Ga 2p3/2", "atom": "Ga1", "which_is": "Ga in GaCl3, bonded to 3 Cl, and to O of the surface", "atoms_like_it_with_itself": 1, "bond_lengths_ang": {"Cl": [2.13, 2.15, 2.17], "surface O": [1.99]}, "height_over_the_clean_face's_outermost_heavy_atom_ang": 1.8, "binding_energy_eV": {"r²SCAN": 1124.42, "HSE06": 1124.5, "PBEsol": 1124.15}, "in_r²SCAN": {"bader_charge_without_and_with_the_hole_e": [1.66, 1.98], "species'_gain_of_bader_electrons_with_the_hole": 0.13, "correction_for_the_hole's_images_already_included_eV": 2.61}}, {"line": "Cl 2p3/2", "atom": "Cl2", "which_is": "Cl in GaCl3, bonded to Ga", "atoms_like_it_with_itself": 3, "bond_lengths_ang": {"Ga": [2.15]}, "height_over_the_clean_face's_outermost_heavy_atom_ang": 2.0, "binding_energy_eV": {"r²SCAN": 204.73, "HSE06": 204.72, "PBEsol": 204.72}, "in_r²SCAN": {"bader_charge_without_and_with_the_hole_e": [-0.58, 0.12], "species'_gain_of_bader_electrons_with_the_hole": 0.09, "range_of_the_like_atoms'_initial-state_shifts_from_this_one_eV": [-0.09, 0.2], "correction_for_the_hole's_images_already_included_eV": 2.61}}, {"line": "O 1s", "atom": "O3", "which_is": "surface O bonded to H and Si, and to Ga of the species", "atoms_like_it_with_itself": 1, "bond_lengths_ang": {"H": [1.02], "Si": [1.66], "species Ga": [1.99]}, "hydrogen_bonds": ["donated to O, 1.56 Å from the H"], "height_over_the_clean_face's_outermost_heavy_atom_ang": -0.1, "binding_energy_eV": {"r²SCAN": 538.98, "HSE06": 538.97, "PBEsol": 538.88}, "shifts": [{"from": "the substrate's own line", "eV": {"r²SCAN": 0.98, "HSE06": 0.99, "PBEsol": 0.9}, "initial-state_part_in_r²SCAN_eV": 1.06, "final-state_part_in_r²SCAN_eV": -0.08}], "in_r²SCAN": {"bader_charge_without_and_with_the_hole_e": [-1.48, -0.89], "correction_for_the_hole's_images_already_included_eV": 2.42}}], "agreement_of_the_functionals": {"shifts_whose_sign_they_agree_on": 1, "shifts_whose_sign_they_disagree_on": 0, "their_mean_span": "0.09 eV, or 9% of the shifts' mean size"}, "clean_face's_top_atoms'_binding_energies_in_r²SCAN_eV": ["O bonded to H and Si, 0.3 Å deep: 538.32", "O bonded to 2 Si, 1.5 Å deep: 538.17", "O bonded to 2 Si, 2.3 Å deep: 538.12"], "structure": {"about": "In Å, with z along the outward normal. The atoms with lines are numbered, and the rest of the species and the slab's nearest atoms follow.", "cell_ang": [[12.878, 0.0, 0.0], [-6.439, 11.153, 0.0], [0.0, 0.0, 23.0]], "atoms": ["Ga1 0.00 0.00 0.00", "Cl2 0.78 1.99 0.15", "O3 -0.41 -0.14 -1.95", "Cl 1.57 -1.48 0.19", "Cl -1.88 -0.48 0.88", "H -0.66 -1.12 -2.11", "Si -0.89 1.16 -2.86", "H 2.77 -0.01 -0.97", "O -0.83 -2.66 -1.99", "O 0.45 1.91 -3.33", "O -1.81 2.11 -1.93", "O -1.69 0.72 -4.18", "H -1.78 -2.91 -1.92", "H -2.76 1.88 -1.88", "O 3.22 0.44 -1.71", "H 3.33 2.19 -1.83", "O -3.19 -1.18 -3.34", "H -1.36 3.80 -1.90", "O 1.41 -2.79 -3.33", "H 1.08 4.98 -1.76"]}, "run_times": ["the ground state of a slab in VASP, in PBEsol and then r²SCAN and then HSE06, with its answer to a field (151 atoms): 2,434 s on 16 vCPUs (AMD EPYC).", "a core hole of a slab in VASP, in PBEsol and then r²SCAN and then HSE06, 3 runs (151 atoms): 1,001 to 1,332 s each on 16 vCPUs (AMD EPYC, Intel Xeon)."]}